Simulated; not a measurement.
{"formula": "YAl2Sn2", "space_group": "Cmcm", "property": "electric field gradients and quadrupole couplings", "method": {"name": "r²SCAN", "program": "dft", "known_error": "In our tests on 74 crystals, 83 quadrupole couplings of various elements lay typically 10% from the measured ones, and within 25% four times in five, though small ones can be far off."}, "notes": ["The gradients are for atoms at rest. Vzz is the tensor's principal value of largest size. A coupling is the size of eQVzz/h, for the isotope's tabulated quadrupole moment Q (Stone, IAEA, INDC(NDS)-0833, 2021). A site's number counts its element's sites in the structure's order.", "Spin–orbit coupling is left out, which can move the gradients at and beside Sn. In our tests it moved some heavy elements' by next to nothing, and Bi's in Bi₂Se₃ by over half."], "caution": "Some of these results are doubtful; see the notes after them.", "values": {"sites": {"Y": {"Vzz_1e21_V_per_m2": 0.95, "asymmetry": 0.58}, "Al1": {"Vzz_1e21_V_per_m2": -1.22, "asymmetry": 0.97, "isotope": "27Al", "quadrupole_coupling_size_MHz": 4.33, "highest_NQR_line_MHz": 1.15}, "Al2": {"Vzz_1e21_V_per_m2": 0.46, "asymmetry": 0.16, "Vzz_axis": "along a", "isotope": "27Al", "quadrupole_coupling_size_MHz": 1.61, "highest_NQR_line_MHz": 0.482}, "Sn1": {"Vzz_1e21_V_per_m2": 17.9, "asymmetry": 0.08}, "Sn2": {"Vzz_1e21_V_per_m2": -8.24, "asymmetry": 0.1}}}, "structure": {"cell": {"a": 4.364, "b": 23.136, "c": 4.391}, "sites": [["Y", "4c", 0, 0.1417, 0.25], ["Al", "4c", 0, 0.5377, 0.25], ["Al", "4c", 0, 0.9652, 0.25], ["Sn", "4c", 0, 0.3755, 0.25], ["Sn", "4c", 0, 0.7499, 0.25]], "relaxed_in": "r²SCAN", "starting_structure": "a calculated one from the Alexandria database"}, "ground_state": {"method": "r²SCAN", "program": "dft", "energy_above_hull_meV_per_atom": 95, "magnetic_order": "none"}, "notes_on_the_results": {"notes": ["By Löwdin's projections, Al1's p orbital along the axis of Vzz holds 0.74 electrons, and the two across it 0.66 each on average; Al2's p orbital along the axis of Vzz holds 0.66 electrons, and the two across it 0.71 each on average. These counts move charge from anions to cations, so they compare only between sites with like neighbours, and to about 0.03 electron. In our tests an imbalance of under 0.2 electron followed the gradient poorly.", "At Y, Sn1 and Sn2, a coarser mesh of k-points may change the gradient by up to a quarter, or by 0.04 × 10²¹ V/m² where it is small.", "Where the asymmetry is near 1, Vzz's sign and axis say little."]}, "run_times": {"this_property": ["r²SCAN single point with electric field gradients, 2 runs (10 atoms): 10 s (880 k-points) and 17 s (1,980 k-points) on 16 vCPUs (AMD EPYC).", "r²SCAN single point (10 atoms, 480 k-points): 35 s on 4 vCPUs (Intel Xeon).", "Together these used 9.5 vCPU-minutes."]}}